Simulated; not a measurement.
{"film": "amorphous In–Ga oxide (In:Ga = 3:1)", "defect": "one H in an oxygen vacancy", "method": "Plane-wave PAW DFT in VASP 6.6.1, with the potentials In_d, Ga_d_GW, Zn, O and H, at 450 eV, in a periodic amorphous cell of about 72 metal atoms, made self-consistent at the one k-point (¼, ¼, ¼). Each run begins with a rough one in PBEsol, which in a charged cell gives a BRMIX warning, as it starts from neutral atoms. Every run is a single point at a structure that r²SCAN relaxed in our DFT code, in a cell that a learned potential had quenched. A defect's structure is a minimum from a search about one site. It needn't be the lowest there, nor its charge the stable one. The cell has one defect for about 100 O, and a uniform background cancels any charge. Its O are matched to the perfect film's by the least movement, which also names any vacant site, and a distance from the defect is from the nearest of that site and its H. r²SCAN and LAK are meta-GGAs, and HSE06 is a screened hybrid. A quadrupole coupling, as NMR sees it, is C_Q = eQV_zz/h, where V_zz is the largest principal value in size of the electric field gradient at the nucleus, with the atoms at rest and no spin. η is that tensor's asymmetry, from 0 to 1, and near 1 the sign of C_Q means little. Q is 2.85783 for ²H, −25.58 for ¹⁷O, 772 for ¹¹⁵In, 107 for ⁷¹Ga and 122 for ⁶⁷Zn, in mb (Pyykkö, Mol. Phys. 116, 1328, 2018), the last good to 8%. The cores are frozen, so their polarisation is left out. The atoms described are any H, any hydroxyl's O, the nearest metal to any H on metal and, where electrons are trapped, the nearby metal or pair of metals whose spheres gain most s electrons in r²SCAN. Beside an H, those must also match the metals that hold the electrons in our DFT code. If that leaves no O or no metal, the most changed one is added, which is that within 4 Å whose 1s level the defect moves most, up or down. In, Ga and Zn count as bonded to O within 2.65, 2.35 and 2.5 Å, and to H within 2.45, 2.2 and 2.25, and H to O within 1.3.", "film's_making": "The film is modelled by 8 cubic, periodic and stoichiometric cells of 180 atoms, with no surface and no hydrogen of their own. A learned potential cooled each from a melt, at 10 K/ps from 1,900 to 700 K, at no pressure. r²SCAN relaxed the cells to zero pressure, though a cube keeps a shear stress of about 1 GPa, and aged them: it put a vacancy (neutral, and +2) or a proton at each O, or a hydride beside each metal atom, relaxed, undid that and relaxed again, and kept any form that was over 0.04 eV lower with no O–O or metal–metal bond. A wider search can still find lower ones. A sputtered or ALD film isn't made so, and its structure may differ.", "known_errors": "Against PySCF's r²SCAN with all electrons in 11 small molecules, the gradients at In, Ga and Zn were on average 10 to 12% too small with the usual potentials, and 2 to 4% with semicore ones, which free the next s and p shells. With either they were about 4% too small at O, and 3% too large at H. In four cells of amorphous InGaZnO₄, semicore potentials raised In's by 10%, Ga's by 9% and Zn's by 4%. No value here is corrected for that. In five defects' cells with the usual potentials, a cutoff of 600 eV or four k-points moved an element's in r²SCAN by under 1% on average. No larger cell was tried, and no second code has repeated a film.", "lab_check": "Against seven measured couplings of Zn, Ga and O in crystalline oxides and hydroxides, r²SCAN's median miss was 20%, which misses our bar of 15%, LAK's 20% and HSE06's 18%. r²SCAN's were 20 to 26% too small at three Ga, 43% at the one Zn, and up to 17% too large at three O. With semicore potentials, which we tried afterwards, its median miss was 18%. We found none at In or H, or in a film.", "series": "Quadrupole couplings: single H atoms in oxygen vacancies in amorphous In–Ga oxide (In:Ga = 3:1)", "cell": {"name": "cell 2, site 136, from a later search", "atoms_with_no_defect": "In54 Ga18 O108", "side_Å": 13.36, "film's_density_g/cm³": 6.51}, "charge": "−1", "hydrogen_is": "H on metal", "metals_about_the_vacant_site_in_the_perfect_film": "In3Ga", "atoms_within_4_Å_of_the_defect_or_described_below,_by_their_numbers_in_this_cell,_xyz_in_Å": "the vacant site: 0.83 -0.70 -0.74; H 179: 0.00 0.00 0.00; Ga 63: 1.45 -0.91 -2.31; In 9: -1.34 0.28 -1.03; In 12: 0.40 -2.49 -0.43; In 51: 2.22 -0.59 1.28; O 129: 0.35 -0.56 2.43; O 166: -0.74 1.78 1.68; O 117: -0.15 0.03 -3.03; O 107: 2.56 0.60 -2.36; O 140: 2.15 -2.60 0.72; Ga 58: -1.50 0.11 2.33; O 155: -0.65 2.47 -1.28; O 80: 2.07 1.45 1.45; O 83: -2.76 -0.32 1.01; O 77: -1.88 -1.91 -1.39; Ga 67: -0.39 3.13 0.50; O 136: -0.87 -2.88 1.21; O 114: 2.48 -2.06 -3.40; O 172: 4.16 -0.39 0.44; In 40: 0.82 1.95 -3.15; O 108: 0.00 -4.05 -1.74; O 137: -3.24 0.67 -1.58; In 19: 0.96 1.61 3.17; In 24: -2.95 -2.36 0.49; In 41: 4.46 0.72 -1.25", "about_this_form": ["A wider search in r²SCAN has since found a lower form at this site and charge.", "In r²SCAN this form's highest filled level lies over the conduction edge or within 0.3 eV of it, so in a larger cell the band may take its electrons.", "Its H is bonded as at charge +1, and metals nearby trap the two further electrons. Except in Ga-rich films with no In, such forms nearly always lie over their site's form at +1 in HSE06, even with the Fermi level at the conduction edge."], "nuclei": [{"nucleus": "²H of atom 179", "is": "an H on metal", "neighbours_(and_how_many_O_each_metal_has)": "In at 1.72 Å (5 O); nearest O at 2.52 and 2.56 Å", "C_Q_MHz": {"r²SCAN": 0.064, "LAK": 0.067, "HSE06": 0.065}, "η": {"r²SCAN": 0.04, "LAK": 0.03, "HSE06": 0.04}}, {"nucleus": "¹⁷O of atom 114", "is": "the most changed O within 4 Å", "neighbours_(and_how_many_O_each_metal_has)": "Ga at 1.88 Å (3 O), In at 2.20 Å (6 O), In at 2.20 Å (5 O), In at 2.26 Å (6 O)", "from_the_defect_Å": 3.41, "in_the_perfect_film": "Ga at 1.81 Å (4 O), In at 2.16 Å (6 O), In at 2.18 Å (5 O), In at 2.52 Å (6 O)", "moved_from_there_Å": 0.24, "in_the_perfect_film_in_r²SCAN": {"C_Q_MHz": -3.03, "η": 0.41}, "C_Q_MHz": {"r²SCAN": -1.74, "LAK": -1.6, "HSE06": -1.77}, "η": {"r²SCAN": 0.68, "LAK": 0.71, "HSE06": 0.66}}, {"nucleus": "¹¹⁵In of atom 9", "is": "the nearest metal to an H on metal", "neighbours": "O at 2.02, 2.28, 2.31, 2.35 and 2.55 Å; H at 1.72 Å; nearest metal In at 3.27 Å", "from_the_defect_Å": 1.72, "in_the_perfect_film": "O at 2.06, 2.14, 2.21, 2.27, 2.30 and 2.30 Å; nearest metal Ga at 3.10 Å", "moved_from_there_Å": 0.24, "in_the_perfect_film_in_r²SCAN": {"C_Q_MHz": 204, "η": 0.81}, "C_Q_MHz": {"r²SCAN": -600, "LAK": -593, "HSE06": -627}, "η": {"r²SCAN": 0.25, "LAK": 0.25, "HSE06": 0.25}}, {"nucleus": "⁷¹Ga of atom 63", "is": "a metal with a share of the trapped electrons", "neighbours": "O at 1.88, 1.88 and 2.00 Å; nearest metal In at 2.67 Å", "from_the_defect_Å": 1.7, "in_the_perfect_film": "O at 1.81, 1.83, 1.86 and 1.90 Å; nearest metal In at 2.93 Å", "moved_from_there_Å": 0.33, "s_electrons_gained_in_r²SCAN": 0.11, "in_the_perfect_film_in_r²SCAN": {"C_Q_MHz": 16.0, "η": 0.8}, "C_Q_MHz": {"r²SCAN": -23.0, "LAK": -24.9, "HSE06": -23.7}, "η": {"r²SCAN": 0.98, "LAK": 0.89, "HSE06": 0.97}}, {"nucleus": "¹¹⁵In of atom 12", "is": "a metal with a share of the trapped electrons", "neighbours": "O at 2.07, 2.10, 2.11 and 2.54 Å; nearest metal Ga at 2.67 Å", "from_the_defect_Å": 1.87, "in_the_perfect_film": "O at 2.03, 2.06, 2.06, 2.17 and 2.31 Å; nearest metal In at 3.11 Å", "moved_from_there_Å": 0.38, "s_electrons_gained_in_r²SCAN": 0.08, "in_the_perfect_film_in_r²SCAN": {"C_Q_MHz": 217, "η": 0.38}, "C_Q_MHz": {"r²SCAN": 285, "LAK": 287, "HSE06": 298}, "η": {"r²SCAN": 0.52, "LAK": 0.6, "HSE06": 0.56}}], "other_atoms_within_4_Å": {"columns": "the atom (and its neighbours), its distance from the defect in Å, C_Q in MHz in the perfect film in r²SCAN, the same here in r²SCAN, LAK and HSE06, and η here in r²SCAN", "rows": ["In 51 (5 O, was 6 O) 2.45 214 313 311 330 0.68", "O 129 (In3Ga) 2.52 2.73 -3.06 -2.99 3.23 0.99", "O 166 (InGa3, was InGa2) 2.56 6.43 -4.49 -4.31 -4.58 0.56", "O 117 (In3Ga) 2.60 -2.01 1.85 1.73 1.86 0.88", "O 107 (In3Ga) 2.70 -2.55 -2.57 -2.42 -2.69 0.87", "O 140 (In3) 2.73 -3.02 4.03 3.67 4.25 0.63", "Ga 58 (5 O) 2.77 12.2 6.1 6.2 6.2 0.30", "O 155 (In3Ga) 2.85 2.34 -2.56 -2.46 -2.62 0.90", "O 80 (In3) 2.91 2.26 3.88 3.59 4.13 0.77", "O 83 (In3Ga, was In2Ga) 2.95 4.46 -3.79 -3.60 -3.94 0.91", "O 77 (In5, was In4) 3.02 2.44 2.19 2.14 2.30 0.87", "Ga 67 (4 O) 3.20 29.9 -19.8 -19.7 -20.5 0.90", "O 136 (In4) 3.24 1.71 -2.16 -2.05 -2.28 0.80", "O 172 (In3) 3.54 5.56 5.61 5.21 5.87 0.53", "In 40 (6 O) 3.58 113 -146 -144 -152 0.72", "O 108 (In4) 3.60 1.94 1.64 1.48 1.71 0.79", "O 137 (In3) 3.67 5.40 4.13 3.92 4.27 0.56", "In 19 (6 O, was 5 O) 3.68 364 279 278 290 0.50", "In 24 (6 O) 3.81 -253 -306 -304 -323 0.04", "In 41 (5 O) 3.93 354 335 330 353 0.56"]}, "run_times": ["r²SCAN ground state, with core levels and field gradients, in VASP, 2 runs (180 atoms): 739 to 825 s each on 16 vCPUs (AMD EPYC).", "LAK ground state, with core levels and field gradients, in VASP (180 atoms): 806 s on 16 vCPUs (AMD EPYC).", "HSE06 ground state, with core levels and field gradients, in VASP (180 atoms): 2,552 s on 16 vCPUs (Intel Xeon)."]}